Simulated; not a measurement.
{"formula": "TlBiTe2", "space_group": "R-3m", "property": "electronic permittivity and Born charges", "method": {"name": "HSE06 perturbation theory, with the ions held, on the structure from r²SCAN+rVV10", "program": "dft", "known_error": "In our tests of HSE06 on 19 crystals without moments, the electronic permittivity was typically 2% from the measured one, and at worst 35% too low."}, "notes": ["The indices and the reflectance, at normal incidence, hold well below the gap and above the vibrations, and the polarisability is by Clausius and Mossotti's relation. A single permittivity is a mean over directions, and the single index and the reflectance follow from the mean electronic permittivity. The principal indices are listed lowest first, and the birefringence is their spread.", "Tensors have x along a and y in the plane of a and b, and a Born tensor is that of the atom at its site's listed position, with a row for each direction of the field.", "The structure's stability wasn't tested in HSE06.", "The remaining notes are on the crystal's structure and ground state.", "Without spin–orbit coupling, the gap in r²SCAN+rVV10 of a compound of Pb, Bi or Po can be far wider than the real one, as it is in PbTe and Bi₂Te₃.", "With spin–orbit coupling a gap in r²SCAN+rVV10 is usually too narrow, so it needn't be nearer the real one than the gap without."], "caution": "Some of these results are doubtful; see the notes after them.", "structure": {"cell": {"a": 4.522, "c": 23.504}, "sites": [["Tl", "3a", 0, 0, 0], ["Bi", "3b", 0, 0, 0.5], ["Te", "6c", 0, 0, 0.242]], "relaxed_in": "r²SCAN+rVV10", "starting_structure": "a calculated one from the Materials Project"}, "values": {"electronic_permittivity": 22.4, "refractive_index": 4.73, "principal_refractive_indices": [4.531, 4.833, 4.833], "birefringence": 0.303, "reflectance_below_the_gap": 0.424, "electronic_polarisability_Å3_per_formula_unit": 29.1, "electronic_permittivity_tensor": [[23.4, 0, 0], [0, 23.4, 0], [0, 0, 20.5]], "born_charges_e": [{"site": "Tl", "mean": 2.95, "tensor": [[2.25, 0, 0], [0, 2.25, 0], [0, 0, 4.34]]}, {"site": "Bi", "mean": 7.15, "tensor": [[8.64, 0, 0], [0, 8.64, 0], [0, 0, 4.17]]}, {"site": "Te", "mean": -5.05, "tensor": [[-5.45, 0, 0], [0, -5.45, 0], [0, 0, -4.26]]}]}, "ground_state": {"method": "r²SCAN+rVV10", "program": "dft", "energy_above_hull_meV_per_atom": 0, "magnetic_order": "none"}, "notes_on_the_results": {"notes": ["Those differ slightly, which adds to the error of any difference between the runs, and can by itself fail a check.", "The field's first k-mesh was too coarse, so HSE06's response is from a finer one.", "Where the gap without exact exchange is narrow or closed, as it is here, HSE06's electronic permittivity can be far off. In our test on PbS, as HSE06 relaxed it, it was 24% too low.", "Spin–orbit coupling closes the gap in r²SCAN+rVV10, so these values, which leave it out, may be far off."]}, "run_times": {"this_property": ["HSE06 single point (4 atoms, 64 k-points): 9 s on 16 vCPUs (AMD EPYC).", "HSE06 DFPT permittivity and Born charges with their ground state (4 atoms, 64 k-points): 4.8 min on 16 vCPUs (AMD EPYC).", "HSE06 DFPT permittivity and Born charges with their ground state (4 atoms, 256 k-points, further k-points of its own for the field's response): 4.8 min on 32 vCPUs (AMD EPYC).", "Together these used 3.9 vCPU-hours."]}}